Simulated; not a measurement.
{"formula": "BaV2O6", "space_group": "C2/m", "property": "Bader charges", "method": {"name": "r²SCAN, with Bader's analysis of the density", "program": "our DFT code", "known_error": "In our tests on over 100 crystals, our DFT code's and VASP's mean charges of an element differed by 0.01 e in the median, and by about 0.3 e at most, in perchlorates, where our DFT code's match a calculation with all the electrons."}, "notes": ["Sites are numbered by element in the order of the structure's list, and are given only where an element's atoms differ by 0.05 e or more.", "A Bader charge is not an oxidation state: in a salt it's usually smaller, and in an alloy it also counts how the atoms share the space.", "Our own script averages the atoms' charges, and gives any maximum of the density on a bond between two like atoms of a non-metal or metalloid to those atoms.", "The remaining notes are on the crystal's structure and ground state.", "In our tests on thirteen oxides of pentavalent V, the gap in r²SCAN was from 13% narrower than the measured one to 30% wider, and more often wider."], "structure": {"cell": {"a": 11.027, "b": 3.754, "c": 7.477, "beta": 102.52}, "sites": [["Ba", "2a", 0, 0, 0], ["V", "4i", 0.2341, 0, 0.6564], ["O", "4i", 0.0984, 0, 0.7062], ["O", "4i", 0.2485, 0, 0.4015], ["O", "4i", 0.3436, 0, 0.8507]], "relaxed_in": "r²SCAN", "starting_structure": "a guess, made by putting other elements into another crystal's structure, and relaxing or resizing it with learned potentials"}, "values": {"mean_charges_e": {"Ba": 1.69, "V": 2.3, "O": -1.05}, "charges_of_unlike_sites_e": {"O1": -0.91, "O2": -1.17, "O3": -1.07}, "mean_basin_volumes_Å3": {"Ba": 25.1, "V": 7.2, "O": 18.0}}, "ground_state": {"method": "r²SCAN", "program": "our DFT code", "energy_above_hull_meV_per_atom": 72, "magnetic_order": "none"}, "notes_on_the_results": {"notes": ["The basins leave out 3% of the cell, where the density is under 0.001 electrons per bohr³.", "The remaining notes are on the crystal's structure and ground state.", "The crystal lies 72 meV per atom above another structure of this formula, one from the Materials Project in space group C222."]}, "run_times": {"this_property": ["Our DFT code, r²SCAN single point with Bader charges (9 atoms, 288 k-points): 17 s on 4 vCPUs (AMD EPYC)."]}}